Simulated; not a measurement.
{"material": "amorphous Ca₀.₆Al₀.₄O₁.₂ on monolayer MoTe₂", "family": "amorphous insulators on monolayer channels", "design": {"channel": "MoTe2", "host": "Ca", "guest": "Al", "share": 0.4, "nitrogen": 0}, "what": "one cell of amorphous Ca₀.₆Al₀.₄O₁.₂", "formula": "Al22Ca33O66", "method": "Quenched from the melt with the learned potential PET-MAD, which also gave the vibrations, and relaxed with its cell in r²SCAN (our DFT code). The gap with vibrations is from one snapshot, so its difference from the gap at rest is noisy. A gap is at Γ. It passes over one filled level for every 20 anions, and up to as many empty ones that are spread over fewer than ten atoms. Our DFT code is version 0.2.0, and VASP is version 6.6.1, in our patched build r10. PET-MAD gives forces in two ways, as the gradient of its energy and by a quicker direct prediction, which needn't agree with it. This cell was quenched with the gradient, and the glasses in the method's own check against measurements with the direct forces. The optical permittivity is from r²SCAN in VASP.", "check_against_measurements": {"summary": "This method failed its check, against 20 barriers for holes by photoemission on MoS₂ and WS₂ of one or more layers. A change of insulator was 1.31 eV off (root mean square), where 0.5 was allowed and predicting no change gives 1.28. The values were 1.0 eV off, and the worst, one each of TiO₂ and ZnO, 2.5 eV. Three changes of channel on silica were 0.95 eV off, against 0.57. Six conduction edges by internal photoemission were from 0.4 eV too low to 1.4 eV too high. These figures are from before hydrogen was tethered to the anions in the melt. The channel's gap, which the barrier for electrons subtracts, is unchecked, as are the density, the permittivity and the bonds.", "properties": {}}, "caveats": ["By our own rule, a cell is partly crystallised if its cations' strongest Bragg peak is over half a perfect crystal's. Glassy ones have 0.15 to 0.4 of it, and some lie between.", "The hybrid's gaps of these glasses can miss those of real films by about 2 eV either way. Silica's is 9.9 eV against a measured 8.9 (Afanas'ev and Stesmans, 2000)."], "quench_ps": 13.8, "partly_crystallised": false, "density_g_cm3": 2.818, "optical_permittivity_zz": 2.868, "gap_ev": {"r2scan": 3.812, "hse06": 4.787, "dielectric_dependent_pbe0": 6.408, "dielectric_dependent_pbe0_with_vibrations": 6.136}, "cations": {"Al": {"anions_around": 4.0, "median_bond_angstrom": 1.77}, "Ca": {"anions_around": 5.697, "median_bond_angstrom": 2.369}}, "largest_force_left_ev_angstrom": 0.042, "structure_from_learned_potential": {"lattice_angstrom": [[12.05, 0.0, 0.0], [0.0, 12.05, 0.0], [0.0, 0.0, 12.05]], "sites_fractional": [["Ca", 0.8318, 0.1757, 0.7135], ["Al", 0.1008, 0.5577, 0.9751], ["Ca", 0.1831, 0.4683, 0.4141], ["Al", 0.3089, 0.8344, 0.4059], ["Ca", 0.1222, 0.3492, 0.0828], ["O", 0.568, 0.2439, 0.9052], ["O", 0.651, 0.2043, 0.4119], ["O", 0.7771, 0.995, 0.2033], ["Ca", 0.4606, 0.8997, 0.006], ["Ca", 0.2711, 0.3995, 0.822], ["O", 0.9948, 0.2228, 0.0571], ["Ca", 0.5581, 0.0933, 0.7405], ["O", 0.822, 0.9473, 0.6785], ["O", 0.9041, 0.1262, 0.5455], ["Ca", 0.0484, 0.6133, 0.7074], ["Al", 0.4669, 0.4813, 0.6043], ["O", 0.0581, 0.715, 0.2563], ["Al", 0.1581, 0.1729, 0.8125], ["O", 0.715, 0.7539, 0.7412], ["Ca", 0.8446, 0.3158, 0.1021], ["O", 0.4777, 0.4432, 0.13], ["O", 0.1045, 0.3334, 0.2812], ["O", 0.1445, 0.6178, 0.5281], ["Ca", 0.5053, 0.2447, 0.08], ["O", 0.7011, 0.1796, 0.0816], ["O", 0.8862, 0.2609, 0.2857], ["Ca", 0.3548, 0.2744, 0.5857], ["O", 0.5543, 0.593, 0.5977], ["Ca", 0.0578, 0.2248, 0.5848], ["O", 0.3101, 0.5395, 0.2693], ["O", 0.5255, 0.3706, 0.5234], ["Ca", 0.9546, 0.8865, 0.214], ["Ca", 0.8066, 0.1103, 0.3555], ["O", 0.2285, 0.5196, 0.0508], ["O", 0.8954, 0.4827, 0.3121], ["O", 0.5188, 0.0677, 0.1605], ["O", 0.1755, 0.0635, 0.537], ["O", 0.3732, 0.9625, 0.4391], ["Al", 0.5933, 0.5289, 0.1688], ["Ca", 0.702, 0.7968, 0.1536], ["O", 0.1151, 0.5004, 0.8419], ["Ca", 0.4896, 0.7005, 0.3129], ["Ca", 0.3603, 0.9965, 0.2369], ["Al", 0.3137, 0.0153, 0.564], ["Ca", 0.1525, 0.8725, 0.9716], ["Ca", 0.9178, 0.6172, 0.1937], ["Al", 0.7887, 0.6253, 0.7427], ["Al", 0.6493, 0.2896, 0.5296], ["Ca", 0.7332, 0.3832, 0.3161], ["O", 0.3707, 0.7288, 0.4832], ["O", 0.4524, 0.0146, 0.8629], ["Ca", 0.7926, 0.5325, 0.9685], ["O", 0.9976, 0.0105, 0.3527], ["Al", 0.8881, 0.4227, 0.5776], ["O", 0.8646, 0.5652, 0.6216], ["O", 0.7169, 0.4605, 0.1302], ["Ca", 0.2197, 0.6958, 0.1858], ["Al", 0.0907, 0.9721, 0.458], ["O", 0.7598, 0.3912, 0.5093], ["O", 0.2962, 0.9444, 0.0714], ["O", 0.5684, 0.668, 0.1417], ["O", 0.4292, 0.4088, 0.7237], ["Al", 0.6611, 0.0399, 0.1239], ["Al", 0.3329, 0.4661, 0.1446], ["O", 0.9045, 0.6484, 0.8337], ["Al", 0.239, 0.2625, 0.2818], ["Al", 0.2546, 0.7832, 0.7455], ["O", 0.1693, 0.8555, 0.4243], ["O", 0.3432, 0.5003, 0.5236], ["O", 0.2059, 0.0371, 0.846], ["O", 0.2958, 0.3049, 0.4058], ["Ca", 0.6097, 0.379, 0.7856], ["O", 0.7535, 0.0883, 0.8652], ["Ca", 0.7007, 0.5781, 0.4909], ["O", 0.1912, 0.2595, 0.927], ["Ca", 0.9331, 0.0712, 0.9683], ["Al", 0.3302, 0.9674, 0.8128], ["O", 0.7391, 0.7565, 0.5195], ["Ca", 0.7471, 0.9008, 0.8701], ["Ca", 0.0302, 0.134, 0.2219], ["O", 0.9289, 0.3394, 0.6869], ["O", 0.9385, 0.8826, 0.9032], ["Al", 0.7195, 0.8499, 0.6307], ["O", 0.5967, 0.5223, 0.3215], ["Al", 0.9392, 0.7412, 0.9423], ["Al", 0.9714, 0.3649, 0.3417], ["O", 0.1136, 0.7818, 0.7577], ["Al", 0.704, 0.2048, 0.9363], ["O", 0.053, 0.9929, 0.0878], ["Al", 0.7379, 0.8299, 0.3931], ["O", 0.2199, 0.1284, 0.2369], ["O", 0.3084, 0.9099, 0.6733], ["O", 0.3432, 0.8071, 0.2687], ["O", 0.8315, 0.7655, 0.3029], ["Ca", 0.2084, 0.1004, 0.0468], ["O", 0.0742, 0.6998, 0.9968], ["O", 0.5912, 0.9199, 0.629], ["Ca", 0.4919, 0.7567, 0.6471], ["O", 0.3166, 0.8294, 0.8691], ["O", 0.7997, 0.3144, 0.9154], ["O", 0.6599, 0.2353, 0.663], ["O", 0.3177, 0.6671, 0.6918], ["Ca", 0.0227, 0.7336, 0.4356], ["O", 0.3019, 0.3225, 0.162], ["O", 0.0046, 0.3859, 0.484], ["O", 0.6477, 0.926, 0.0283], ["Al", 0.287, 0.6327, 0.5544], ["O", 0.7632, 0.9606, 0.458], ["O", 0.6046, 0.8427, 0.339], ["Al", 0.8757, 0.9862, 0.5466], ["O", 0.8393, 0.7136, 0.0455], ["Ca", 0.0183, 0.9365, 0.7362], ["O", 0.9874, 0.479, 0.0338], ["Ca", 0.5629, 0.0095, 0.4612], ["O", 0.7086, 0.528, 0.8098], ["Ca", 0.4408, 0.4222, 0.3628], ["Ca", 0.9811, 0.3445, 0.8629], ["O", 0.2053, 0.2584, 0.7029], ["O", 0.9943, 0.9016, 0.5473], ["O", 0.4172, 0.1064, 0.608], ["O", 0.0141, 0.1426, 0.7967]]}, "structure_after_r2scan": {"lattice_angstrom": [[11.811, 0.122, -0.03], [0.122, 12.036, -0.268], [-0.03, -0.268, 12.327]], "sites_fractional": [["Ca", 0.8318, 0.1827, 0.7201], ["Al", 0.1053, 0.5561, 0.9758], ["Ca", 0.1796, 0.4683, 0.415], ["Al", 0.3062, 0.8335, 0.3991], ["Ca", 0.1218, 0.3508, 0.0876], ["O", 0.5635, 0.2568, 0.9074], ["O", 0.6499, 0.2, 0.4156], ["O", 0.778, 0.9973, 0.2003], ["Ca", 0.4646, 0.917, 0.9952], ["Ca", 0.2775, 0.3927, 0.8279], ["O", 0.0033, 0.2146, 0.065], ["Ca", 0.5596, 0.0955, 0.7358], ["O", 0.8209, 0.9454, 0.6783], ["O", 0.9, 0.1269, 0.5527], ["Ca", 0.0524, 0.6126, 0.7116], ["Al", 0.4651, 0.4844, 0.6047], ["O", 0.0516, 0.7013, 0.2574], ["Al", 0.1569, 0.1721, 0.8154], ["O", 0.7157, 0.753, 0.7373], ["Ca", 0.8474, 0.3124, 0.1021], ["O", 0.4851, 0.4384, 0.1311], ["O", 0.1034, 0.338, 0.2813], ["O", 0.1387, 0.6206, 0.5276], ["Ca", 0.4968, 0.2426, 0.076], ["O", 0.7032, 0.1794, 0.075], ["O", 0.8849, 0.2586, 0.2878], ["Ca", 0.3537, 0.2761, 0.582], ["O", 0.5583, 0.5911, 0.5982], ["Ca", 0.0583, 0.2222, 0.5897], ["O", 0.3118, 0.537, 0.2709], ["O", 0.523, 0.3694, 0.5236], ["Ca", 0.9566, 0.8761, 0.2096], ["Ca", 0.8092, 0.105, 0.3579], ["O", 0.2324, 0.5151, 0.0544], ["O", 0.8902, 0.4837, 0.3306], ["O", 0.5183, 0.0683, 0.1488], ["O", 0.1727, 0.0646, 0.5331], ["O", 0.3706, 0.9602, 0.4374], ["Al", 0.6008, 0.5249, 0.1739], ["Ca", 0.7002, 0.8027, 0.1537], ["O", 0.1221, 0.5013, 0.8427], ["Ca", 0.4899, 0.6999, 0.3078], ["Ca", 0.3625, 0.9925, 0.2324], ["Al", 0.3127, 0.0165, 0.5614], ["Ca", 0.1601, 0.8696, 0.9672], ["Ca", 0.9011, 0.6083, 0.204], ["Al", 0.7875, 0.6226, 0.7481], ["Al", 0.6494, 0.288, 0.5327], ["Ca", 0.7299, 0.3741, 0.3231], ["O", 0.369, 0.7273, 0.4732], ["O", 0.4507, 0.0309, 0.8585], ["Ca", 0.7938, 0.5364, 0.9728], ["O", 0.9957, 0.0076, 0.3505], ["Al", 0.8898, 0.4196, 0.5814], ["O", 0.8635, 0.5629, 0.6278], ["O", 0.7324, 0.4642, 0.1371], ["Ca", 0.2147, 0.6863, 0.1865], ["Al", 0.0862, 0.9705, 0.4565], ["O", 0.7606, 0.3867, 0.5123], ["O", 0.2997, 0.9497, 0.0667], ["O", 0.5785, 0.663, 0.1467], ["O", 0.426, 0.4149, 0.7198], ["Al", 0.6647, 0.0428, 0.118], ["Al", 0.3375, 0.4618, 0.1477], ["O", 0.9049, 0.6471, 0.8396], ["Al", 0.2401, 0.2629, 0.2803], ["Al", 0.2584, 0.7894, 0.7396], ["O", 0.1639, 0.8506, 0.4198], ["O", 0.3419, 0.5028, 0.521], ["O", 0.2008, 0.0359, 0.849], ["O", 0.2972, 0.3049, 0.4035], ["Ca", 0.6056, 0.3842, 0.7876], ["O", 0.7459, 0.0904, 0.859], ["Ca", 0.7067, 0.5755, 0.4918], ["O", 0.1878, 0.2624, 0.9285], ["Ca", 0.931, 0.0686, 0.9711], ["Al", 0.3307, 0.9744, 0.808], ["O", 0.7382, 0.7566, 0.5152], ["Ca", 0.7459, 0.9029, 0.8638], ["Ca", 0.0296, 0.1263, 0.2231], ["O", 0.9312, 0.3424, 0.69], ["O", 0.9362, 0.8808, 0.902], ["Al", 0.7195, 0.8461, 0.6312], ["O", 0.5983, 0.5197, 0.3224], ["Al", 0.9411, 0.7426, 0.9474], ["Al", 0.9697, 0.3631, 0.3482], ["O", 0.1161, 0.7837, 0.7593], ["Al", 0.7005, 0.2091, 0.9347], ["O", 0.0515, 0.985, 0.0874], ["Al", 0.7329, 0.8305, 0.3943], ["O", 0.2208, 0.1281, 0.2341], ["O", 0.3061, 0.9171, 0.67], ["O", 0.3384, 0.8049, 0.2634], ["O", 0.8274, 0.7667, 0.3025], ["Ca", 0.2023, 0.103, 0.0468], ["O", 0.0814, 0.7006, 0.9963], ["O", 0.5898, 0.9203, 0.6297], ["Ca", 0.4914, 0.7595, 0.6325], ["O", 0.3274, 0.8372, 0.8585], ["O", 0.8031, 0.3122, 0.9176], ["O", 0.6571, 0.239, 0.6636], ["O", 0.3231, 0.6746, 0.6797], ["Ca", 0.0156, 0.732, 0.4334], ["O", 0.3051, 0.3189, 0.1632], ["O", 0.0072, 0.3786, 0.4883], ["O", 0.6543, 0.9261, 0.0225], ["Al", 0.2844, 0.638, 0.5467], ["O", 0.7605, 0.962, 0.4589], ["O", 0.598, 0.8477, 0.3403], ["Al", 0.8704, 0.9881, 0.5515], ["O", 0.8469, 0.7173, 0.0537], ["Ca", 0.0162, 0.9366, 0.7372], ["O", 0.99, 0.4782, 0.0289], ["Ca", 0.5601, 0.0136, 0.4664], ["O", 0.7074, 0.5312, 0.817], ["Ca", 0.4406, 0.424, 0.3675], ["Ca", 0.9848, 0.3489, 0.8623], ["O", 0.2088, 0.2507, 0.7089], ["O", 0.9931, 0.9042, 0.5464], ["O", 0.4202, 0.1075, 0.601], ["O", 0.0104, 0.1445, 0.7992]]}, "run_times": ["r²SCAN and HSE06 on the channel in our DFT code, 2 runs (3 to 12 atoms): 17 to 235 s each on 16 vCPUs (AMD EPYC, Intel Xeon).", "melt and quench of the film with PET-MAD, 16 runs (177 atoms): 2,945 to 3,987 s each on 4 vCPUs (AMD EPYC).", "relaxation of the sheet on the film with PET-MAD and D3, 16 runs (213 atoms): 524 to 851 s each on 4 vCPUs (AMD EPYC, Intel Xeon).", "r²SCAN+rVV10 relaxation of the stack in our DFT code, 15 runs (213 atoms): 108 to 261 s each on 16 vCPUs (AMD EPYC, Intel Xeon).", "melt, quench and vibrations of the glass with PET-MAD, on its energy's gradient, 6 runs (121 atoms): 2,101 to 5,324 s each on 4 vCPUs (AMD EPYC, Intel Xeon).", "r²SCAN relaxation of the glass in our DFT code, 6 runs (121 atoms): 118 to 195 s each on 16 vCPUs (AMD EPYC, Intel Xeon).", "levels of the glass in our DFT code, once with HSE06 and twice with dielectric-dependent PBE0, 6 runs (121 atoms): 244 to 466 s each on 16 vCPUs (AMD EPYC, Intel Xeon).", "r²SCAN+rVV10 relaxation of the stack in our DFT code, with no result as it stopped with an error, 2 runs: 230 to 314 s each on 16 vCPUs (AMD EPYC)."]}